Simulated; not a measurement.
{"formula": "HfCoRu2B", "space_group": "P4/mmm", "property": "orbital make-up of the electronic states", "method": {"name": "r²SCAN, with Löwdin's projections of the states", "program": "our DFT code", "known_error": "In our tests on 61 crystals, our DFT code and VASP agreed within 0.05 eV on a centre and 1 point on a share nine times in ten, but another choice of orbitals often changes a share by 10 to 60% of itself, and typically moves a centre by 0.1 eV, or by 0.3 for an early metal's d and 0.7 for a metal's p."}, "notes": ["Our DFT code projects the states on free atoms' orbitals, made orthogonal by Löwdin's method, and our own script averages over energy, so counts and shares are approximate.", "A shell's centre is the mean energy of the middle 80% of its filled states, over all its element's atoms, and its marks are the means around their 10% and 90% points. Its count includes its share of the bonds, so a formally empty shell has one too.", "Energies are from the Fermi level, and states are counted down to −12 eV, or −17 for Hf 5d and B 2p. A shell may have gaps between its marks, so its centre is a mean and needn't be a level. Weight in a distant band can pull a mark far out, and the centre too.", "Densities of states are of both spins, and are converged to about 5%, except beside narrow peaks and in dips. Those at the Fermi level are averaged over about 0.1 eV, so beside a steep edge they take in its tail.", "The rest of the states lies in shells that aren't named, such as most elements' outer s, or in no orbital, as between the atoms. Most metals' empty p shells aren't projected on, so their neighbours' counts and shares take in part of that weight.", "These states are calculated without spin–orbit coupling, which would split Hf 5d.", "The remaining notes are on the crystal's structure and ground state.", "r²SCAN puts the magnetic metals Cr, Fe and Co too low in energy beside many of their compounds, so one that has been made can seem unstable, most of all where that element is among its competing phases."], "caution": "The crystal's structure or ground state is in some doubt; see the notes after the results.", "values": {"filled_shells": {"Hf 5d": {"electrons_per_atom": 2.7, "centre_eV": -2.8, "lower_mark_eV": -5.1, "upper_mark_eV": -1.1}, "Co 3d": {"electrons_per_atom": 7.7, "centre_eV": -2.42, "lower_mark_eV": -4.5, "upper_mark_eV": -0.9}, "Ru 4d": {"electrons_per_atom": 7.3, "centre_eV": -2.77, "lower_mark_eV": -5.4, "upper_mark_eV": -0.8}, "B 2p": {"electrons_per_atom": 2.5, "centre_eV": -4.57, "lower_mark_eV": -6.4, "upper_mark_eV": -1.7}}, "states_at_the_fermi_level_per_eV_per_atom": 0.4, "mean_states_per_eV_per_atom_in_ranges_from_the_fermi_level": {"−1.5 to 0 eV": 0.98, "−0.3 to 0 eV": 0.42, "0 to 0.3 eV": 0.3, "0 to 1.5 eV": 0.37}, "shares_at_the_fermi_level_percent": {"Ru 4d": 62, "Co 3d": 27, "Hf 5d": 4, "B 2p": 2, "the rest": 5}, "states_at_the_fermi_level_per_eV_per_atom_of_its_element": {"Hf 5d": 0.076, "Co 3d": 0.55, "Ru 4d": 0.63, "B 2p": 0.036}}, "structure": {"cell": {"a": 4.114, "c": 3.846}, "sites": [["Hf", "1a", 0, 0, 0], ["Co", "1c", 0.5, 0.5, 0], ["Ru", "2e", 0, 0.5, 0.5], ["B", "1d", 0.5, 0.5, 0.5]], "relaxed_in": "r²SCAN", "starting_structure": "a calculated one from the Alexandria database"}, "ground_state": {"method": "r²SCAN", "program": "our DFT code", "energy_above_hull_meV_per_atom": 55, "magnetic_order": "antiferromagnetic"}, "notes_on_the_results": {"notes": ["Within 1.5 eV of the Fermi level the density of states, per eV and atom and averaged over about 0.1 eV, is highest (1.93) at −1.35 eV. It stays above half of that from −1.58 to −0.73 eV, which reaches beyond those 1.5 eV. Within 1.5 eV of the Fermi level it is lowest (0.15) at +1.00 eV.", "The remaining notes are on the crystal's structure and ground state.", "Only some starts reach its moments, and DFT often gives such a metal moments that the real one lacks, so this one's may not be real."]}, "run_times": {"this_property": ["Our DFT code, r²SCAN single point with density of states (10 atoms, 324 k-points, 2,448-point k-mesh for the density of states, spin-polarised): 49 s on 16 vCPUs (AMD EPYC)."]}}